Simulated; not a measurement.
{"formula": "SrSn(PO4)2", "space_group": "C2/c", "property": "point defect", "of": {"defect": "interstitial Sn"}, "method": {"name": "HSE06 supercell at one k-point, with the atoms held where r²SCAN left them after a search in PBEsol, and corrected for its size", "program": "VASP 6.6.1, with our DFT code for the band gap and the permittivities, and pydefect 0.10.1 for the correction"}, "notes": ["Charges from +4 to 0 were calculated, in a supercell of 96 atoms whose images lie 9.7 Å apart. There, at one mean-value k-point, away from Γ, VASP relaxed 21 defect structures with PBEsol, and then, with r²SCAN, the best at each charge that the defect held. A relaxation stops, often at its first step in the second functional, once it is predicted to gain under 4 meV more in the first or 8 meV in the second, and that gain is counted. One that runs out of steps may have up to 50 meV left. The size correction (after Kumagai and Oba) uses a static permittivity of 6.5 to 9.5 by axis.", "Only its likeliest places were calculated, so a lower one may have been missed. Only the nearest neighbours are listed, so longer bonds may be left out.", "The remaining notes are on the crystal's structure and ground state.", "The gap in r²SCAN is typically 20 to 30% too narrow, by our tests."], "caution": "Some of these results are doubtful; see the notes after them.", "values": {"host_band_gap_eV": 5.83, "stable_charges": [4, 2, 0], "further_charges_may_be_stable": true, "transition_levels": [{"charges": "+4/+2", "above_valence_band_eV": 0.84, "below_conduction_band_eV": 4.98}, {"charges": "+2/0", "above_valence_band_eV": 3.7, "below_conduction_band_eV": 2.13}]}, "structure": {"cell": {"a": 16.746, "b": 5.24, "c": 8.133, "beta": 115.98}, "sites": [["Sr", "4e", 0, 0.6796, 0.25], ["Sn", "4c", 0.25, 0.25, 0], ["P", "8f", 0.1416, 0.2383, 0.258], ["O", "8f", 0.0513, 0.2801, 0.1012], ["O", "8f", 0.1416, 0.0197, 0.8544], ["O", "8f", 0.1584, 0.459, 0.3983], ["O", "8f", 0.2209, 0.2297, 0.2127]], "relaxed_in": "r²SCAN", "starting_structure": "a measured one from the Crystallography Open Database"}, "ground_state": {"method": "r²SCAN", "program": "our DFT code", "energy_above_hull_meV_per_atom": 0, "magnetic_order": "none"}, "notes_on_the_results": {"notes": ["VASP then ran HSE06 on five of the defect's structures and on the perfect cell, with the atoms held. Those are the states that were stable in r²SCAN or might become so, and the hybrid hasn't tested any other charge. The valence-band top is the perfect cell's highest level, moved by r²SCAN's step from its k-point to the true top, and the gap of 5.8 eV is HSE06's by our DFT code. These values leave out spin–orbit coupling, which hardly changes the ground state's gap.", "As the Fermi level rises through the gap, the defect's charge goes from +4 to +2, then 0. (+4/+2) lies 0.84 eV above the valence-band top and 4.98 eV below the conduction-band bottom. It takes more than one electron at once (negative U), and there the charge +3 lies 0.13 eV higher. (+2/0) lies 3.70 eV above the valence-band top and 2.13 eV below the conduction-band bottom. It takes more than one electron at once (negative U), and there the charge +1 lies 0.37 eV higher. No negative state was found to be stable in the gap.", "Counting from the valence-band top, the study from r²SCAN's energies, in the same gap, has (+4/+2) at 0.86 eV; (+2/0) at 3.69 eV.", "At a charge of +2, it has 4 O at 2.15 to 2.48 Å. At a charge of 0, it has 4 O at 2.16 to 2.58 Å, and 2 O atoms have moved 1.2 to 1.4 Å off their sites. At a charge of +4, it has 6 O at 2.05 to 2.25 Å.", "At a charge of +4 at least one starting structure didn't settle, or rearranged the whole cell, and is left out. No run was made at a negative charge, since the search stops where PBEsol shows no level of the defect's own for more electrons, so such a state isn't ruled out.", "In the study in r²SCAN, the last hole at a charge of +4 is bound hardly more deeply, if at all, than one that traps itself in the perfect crystal, which gains 0.99 eV with its self-interaction avoided. So it may belong or pass to the host, and that charge may not be stable. HSE06 often makes so wide a gap too narrow, by a few tenths of an eV or, in the widest, by over 2 eV, so levels may lie further from one edge or both than is given, and one just inside the true gap may be missed."], "on_the_method": {"known_error": "This sort of defect wasn't checked systematically, but donors' levels deeper than 0.1 eV were 0.3 eV from measured ones on average, and anion vacancies' 0.5 eV."}}, "run_times": {"this_property": ["Our DFT code, r²SCAN single point (24 atoms, 36 k-points): 17 s on 4 vCPUs (AMD EPYC).", "Our DFT code, HSE06 single point (24 atoms, 16 k-points): 40 s on 16 vCPUs (AMD EPYC).", "Our DFT code, r²SCAN single point with band energies (24 atoms, 72 k-points, bands at 4 k-points): 8 s on 16 vCPUs (AMD EPYC).", "Our DFT code, r²SCAN DFPT Γ-point phonons, permittivity and Born charges with their ground state (24 atoms, 36 k-points, further k-points of its own for the field's response): 44 s on 16 vCPUs (AMD EPYC).", "pydefect, finite-size charge corrections, 22 runs: 2 to 9 s each on 4 vCPUs (Intel Xeon), summing to 70 s.", "Its runs, timed or not, include those on the perfect crystal, and the semilocal search for the defect's structures."]}}